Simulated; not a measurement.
{"formula": "Zr2Rh3Sn2", "space_group": "R3m", "property": "electric field gradients and quadrupole couplings", "method": {"name": "r²SCAN", "program": "dft", "known_error": "In our tests on 74 crystals, none a known magnet or with a U, 83 quadrupole couplings lay typically 10% from the measured ones, but small ones can be far off, and in four salts with nearly degenerate d orbitals Fe's Mössbauer splittings were mostly 1.6 to 3 times too large."}, "notes": ["The gradients are for atoms at rest. Vzz is the tensor's principal value of largest size. A coupling is the size of eQVzz/h, for the isotope's tabulated quadrupole moment Q (Stone, IAEA, INDC(NDS)-0833, 2021). A site's number counts its element's sites in the structure's order.", "Spin–orbit coupling is left out, which can move the gradients at and beside Sn. In our tests it moved some heavy elements' by next to nothing, and Bi's in Bi₂Se₃ by over half.", "The gradients are those of the magnetic state, whose order, uneven filling of the orbitals or slight distortion can give a site a gradient or an asymmetry that the structure's symmetry forbids. Where it makes a site's atoms differ, the largest is given. An NQR line leaves out the hyperfine field of that order, which would split it.", "The remaining notes are on the crystal's structure and ground state.", "The magnetic orders were compared without spin–orbit coupling, which is strong on Rh, and can change which is lowest.", "r²SCAN can give a metal moments that are too large, or that the real one lacks, and can choose the wrong order."], "values": {"sites": {"Zr1": {"Vzz_1e21_V_per_m2": -9.4, "asymmetry": 0.0, "Vzz_axis": "along c (towards a neighbouring Rh)", "isotope": "91Zr", "quadrupole_coupling_size_MHz": 40.0, "highest_NQR_line_MHz": 12.0}, "Zr2": {"Vzz_1e21_V_per_m2": 7.79, "asymmetry": 0.0, "Vzz_axis": "along c (towards a neighbouring Rh)", "isotope": "91Zr", "quadrupole_coupling_size_MHz": 33.1, "highest_NQR_line_MHz": 9.94}, "Rh1": {"Vzz_1e21_V_per_m2": 2.41, "asymmetry": 0.0}, "Rh2": {"Vzz_1e21_V_per_m2": -1.03, "asymmetry": 0.0}, "Rh3": {"Vzz_1e21_V_per_m2": -0.72, "asymmetry": 0.0}, "Sn1": {"Vzz_1e21_V_per_m2": 6.03, "asymmetry": 0.0}, "Sn2": {"Vzz_1e21_V_per_m2": -2.41, "asymmetry": 0.0}}}, "structure": {"cell": {"a": 4.525, "c": 22.132}, "sites": [["Zr", "3a", 0, 0, 0], ["Zr", "3a", 0, 0, 0.4926], ["Rh", "3a", 0, 0, 0.1231], ["Rh", "3a", 0, 0, 0.6196], ["Rh", "3a", 0, 0, 0.8726], ["Sn", "3a", 0, 0, 0.2503], ["Sn", "3a", 0, 0, 0.7438]], "relaxed_in": "r²SCAN", "starting_structure": "a guess, made by putting other elements into another crystal's structure, and relaxing or resizing it with learned potentials"}, "ground_state": {"method": "r²SCAN", "program": "dft", "energy_above_hull_meV_per_atom": 0, "magnetic_order": "ferromagnetic"}, "notes_on_the_results": {"notes": ["At Rh1, Rh2, Rh3, Sn1 and Sn2, a coarser mesh of k-points may change the gradient by up to a quarter, or by 0.04 × 10²¹ V/m² where it is small."]}, "run_times": {"this_property": ["r²SCAN single point with electric field gradients, 2 runs (7 atoms, spin-polarised): 35 s (1,372 k-points) and 66 s (2,916 k-points) on 16 vCPUs (AMD EPYC)."]}}